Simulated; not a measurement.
{"formula": "Hf3N4", "space_group": "R-3m", "property": "relaxed structure and formation energy", "method": {"name": "r²SCAN", "program": "dft", "known_error": "On compounds other than oxides and halides in our tests, it missed measured formation enthalpies by 0.06 eV per atom and volumes by 1.6% on average. Its competing phases and elements may have used one too. Put on one zero, their energies agreed within 0.13 meV per atom in nine of ten, but about one magnetic run in fifty ended in another state."}, "notes": ["A learned potential took the relaxation's first steps, and DFT finished it. No distortion of lower symmetry was looked for, except any that an order of spins or orbitals brings, so the crystal may be unstable against one.", "The values with spin–orbit coupling rest on a further run, with no atom moved. All the others leave it out.", "The hull is built from a list of measured and predicted phases of these elements, in the same method. Most of those were relaxed by a learned potential and then loosely by DFT, which in a few left the potential's cell as it was.", "In our tests the cohesive energies of 22 transition metals missed by 0.4 eV per atom on average, and a compound carries its elements' errors in proportion.", "A label such as Hf1 counts that element's sites, in the structure's order.", "The formation energy is relative to hcp Hf and N₂ molecules.", "The relaxed crystal is itself among the listed phases, one from the Materials Project.", "The gap in r²SCAN is typically 20 to 30% too narrow, by our tests."], "structure": {"cell": {"a": 3.395, "c": 25.241}, "sites": [["Hf", "3a", 0, 0, 0], ["Hf", "6c", 0, 0, 0.2219], ["N", "6c", 0, 0, 0.1322], ["N", "6c", 0, 0, 0.3781]], "relaxed_in": "r²SCAN", "before_relaxation": {"source": "a calculated one from the Alexandria database", "space_group": "R-3m", "cell": {"a": 3.409, "c": 25.234}, "sites": [["Hf", "3a", 0, 0, 0], ["Hf", "6c", 0, 0, 0.222], ["N", "6c", 0, 0, 0.1323], ["N", "6c", 0, 0, 0.3781]]}}, "values": {"formation_energy_eV_per_atom": -1.795, "energy_above_hull_meV_per_atom": 79, "cohesive_energy_eV_per_atom": 7.26, "band_gap_eV": 1.45, "gap_is_direct": false, "least_direct_gap_eV": 1.92, "density_g_per_cm3": 11.7, "volume_Å3_per_atom": 12.0, "magnetic_order": "none", "formation_energy_with_spin_orbit_eV_per_atom": -1.791, "band_gap_with_spin_orbit_eV": 1.45, "least_direct_gap_with_spin_orbit_eV": 1.82, "dimensions_of_bonding": 3, "is_polar": false, "nearest_neighbours_Å": {"Hf–N": 2.03}, "neighbours": {"Hf1": "6 N at 2.26 Å and 12 Hf (6 at 3.39 and 6 at 3.43 Å) [HfN₆ octahedron, angles 83 to 97°]", "Hf2": "7 N (3 at 2.03, 1 at 2.26 and 3 at 2.58 Å) and 12 Hf (6 at 3.39, 3 at 3.41 and 3 at 3.43 Å)", "N1": "4 Hf (3 at 2.03 and 1 at 2.26 Å)", "N2": "6 Hf (3 at 2.26 and 3 at 2.58 Å)"}, "lowest_mixture_of_other_formulas": [{"formula": "Hf4N5", "space_group": "I4/m", "share_of_atoms": 0.964, "formation_energy_eV_per_atom": -1.855, "structure_is_from": "Alexandria"}, {"formula": "N2", "space_group": "Pa-3", "share_of_atoms": 0.036, "formation_energy_eV_per_atom": -0.016, "structure_is_from": "the Materials Project"}], "energy_above_that_mixture_meV_per_atom": -7}, "measured": ["Measured on Hf3N4 (cubic (c-Hf3N4), I-43d): band gap 1.8 eV.", "Measured on Hf3N4 (cubic Th3P4 type, I-43d): band gap 1.8 eV (nearly direct; spectroscopy combined with theory, soft X-ray spectroscopy).", "Measured on Hf3N4 (I-43d): band gap 2.05 eV (soft X-ray absorption and emission spectroscopy).", "Measured on Hf3N4 (I-43d): band gap 1.8 eV (at an unstated temperature, by x-ray absorption and emission).", "Measured on Hf3N4 (cubic (c-Hf3N4), I-43d): density 13.06 g/cm³.", "Measured on Hf3N4 (I-43d): volume 10.75 Å³/atom (diffraction)."], "notes_on_the_results": {"notes": ["Through its 6 N, Hf1 shares edges with 12 Hf, and corners with 6 Hf (Hf–N–Hf 169°). Through its 7 N, Hf2 shares edges with 12 Hf, and corners with 3 Hf.", "The crystal lies 79 meV per atom above another structure of this formula, one from OQMD in space group C2/m. That structure has a formation energy of −1.875 eV per atom and 13.1 Å³ per atom, and is listed with 7 atoms in its primitive cell. On its own mesh of k-points, that structure's gap is 1.3 eV in r²SCAN.", "No moments survive from a start with parallel spins.", "The band gap is indirect, from Γ to the zone-boundary point k = (0, 0.5, 1). The least direct gap lies at Γ. Here k is in the reciprocal axes of the conventional cell."]}, "run_times": {"relaxation_and_ground_state": ["The learned potential PET-MAD, first guess at the structure, which DFT may not use (7 atoms): 17 s on 4 vCPUs (AMD EPYC).", "r²SCAN single point, 3 runs (7 atoms): from 5 s (100 k-points) to 9 s (578 k-points) on 4 vCPUs (AMD EPYC), summing to 22 s.", "r²SCAN relaxation (7 atoms, 121 k-points, 6 steps): 8 s on 4 vCPUs (AMD EPYC).", "r²SCAN single point with band energies, 2 runs (7 atoms, 121 k-points): 7 s (bands at 95 k-points) and 7 s (bands at 20 k-points) on 4 vCPUs (AMD EPYC).", "r²SCAN+SOC single point with band energies (7 atoms, 100 k-points, bands at 9 k-points): 11 s on 4 vCPUs (AMD EPYC).", "Together these used 4.8 vCPU-minutes."]}}